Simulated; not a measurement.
{"formula": "Ga2AsP", "space_group": "P-4m2", "property": "infrared spectrum", "method": {"name": "r²SCAN, from the harmonic vibrations at Γ and the Born charges", "program": "dft", "known_error": "In our tests of r²SCAN on 200 measured infrared and Raman lines of 41 crystals, half of the frequencies were within 1.6% and nine in ten within 7%, soft ones worst, but no intensity was compared with a measurement."}, "notes": ["By symmetry, the optical modes are A1, seen in Raman spectra alone; and 2B2 + 3E, seen in both Raman and infrared spectra.", "The lines are at their harmonic, transverse frequencies. Stability away from Γ wasn't calculated. Intensities are areas, averaged over directions and for a mole of the formula as it's written. A relative one has the largest as 100, and is null where symmetry forbids the line. Brackets give the direction of the field that is absorbed. Only the main shares of the kinetic energy are given. A line with no motion named may still stretch bonds.", "The remaining notes are on the crystal's structure and ground state.", "The gap in r²SCAN is typically 20 to 30% too narrow, by our tests."], "values": {"infrared_active_lines": 5, "strongest_line_cm-1": 347, "its_intensity_km_per_mol": 525, "total_intensity_km_per_mol": 1040, "highest_polar_longitudinal_frequency_cm-1": 371, "lines": [{"frequency_cm-1": 95, "symmetry": "E (⊥ c)", "relative_intensity": 0, "raman_active": true, "kinetic_energy": "Ga 71%, As 17%"}, {"frequency_cm-1": 244, "symmetry": "A1", "relative_intensity": null, "raman_active": true, "kinetic_energy": "Ga 100%"}, {"frequency_cm-1": 255, "symmetry": "B2 (∥ c)", "relative_intensity": 17, "raman_active": true, "kinetic_energy": "As 69%, Ga 26%", "motion": "stretches Ga–As"}, {"frequency_cm-1": 265, "symmetry": "E (⊥ c)", "relative_intensity": 34, "raman_active": true, "kinetic_energy": "As 52%, Ga 47%", "motion": "stretches Ga–As"}, {"frequency_cm-1": 347, "symmetry": "E (⊥ c)", "relative_intensity": 100, "raman_active": true, "kinetic_energy": "P 75%, Ga 25%", "motion": "stretches Ga–P"}, {"frequency_cm-1": 350, "symmetry": "B2 (∥ c)", "relative_intensity": 48, "raman_active": true, "kinetic_energy": "P 82%, Ga 18%", "motion": "stretches Ga–P"}]}, "structure": {"cell": {"a": 3.929, "c": 5.559}, "sites": [["Ga", "2g", 0, 0.5, 0.2585], ["As", "1a", 0, 0, 0], ["P", "1c", 0.5, 0.5, 0.5]], "relaxed_in": "r²SCAN", "starting_structure": "an ordered model of a disordered alloy, made by putting other elements into a structure from the Materials Project or the Crystallography Open Database and relaxing it with the learned potential PET-OMat"}, "ground_state": {"method": "r²SCAN", "program": "dft", "energy_above_hull_meV_per_atom": 8, "magnetic_order": "none"}, "notes_on_the_results": {"notes": ["The Born charges, as means over directions and each element's atoms, are 2.15 for Ga, −2.00 for As and −2.30 for P."]}, "run_times": {"this_property": ["r²SCAN DFPT Γ-point phonons, permittivity and Born charges with their ground state (4 atoms, 245 k-points, 1,183-point k-mesh for the density and further k-points of its own for the field's response): 41 s on 4 vCPUs (AMD EPYC)."]}}